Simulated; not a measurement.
{"material": "amorphous SiO₂/largely crystalline HfO₂ with an oxide layer of In, at 3.6×10¹⁴ cations/cm²", "family": "thinner and thicker dipole layers between amorphous silica and largely crystalline hafnia", "design": {"dopant": "In", "codopant": null, "share": 50, "cations": 4}, "added_cations_1e14_per_cm2": {"In": 3.63}, "method": "Learned potentials made this structure. NEP89 quenched the two films, and PET-MAD relaxed them, and then, with every mass set to 25 u, melted the middle of the stack at 5000 K, held it at 3200 K for 4.5 ps, cooled it to 1400 K in 9 ps and then to 100 K, and relaxed it. r²SCAN at 500 eV (PAW, Γ point, dipole correction) then relaxed it for up to 12 steps, towards 0.12 eV/Å. Atoms tagged 0 stayed where the potentials put them, and those tagged 2 moved as one body. The undoped stacks' and crystalline oxides' values were calculated beforehand in the DFT code, with the same PAW files. A threshold shift is the vacuum step of a blank, which is the same stack with a layer of HfO₂, less this stack's. The blank's layer has as many cations as this one. What HSE06 adds to the blank is taken from a blank with eight. No cell was tested for whether bonds still join the silica to the hafnia.", "check_against_measurements": "At this dose the method failed its check. With La, Al and Y, mean shifts from the blank were 0.165 V off, where predicting no shift gives 0.166, though the three came out in the measured order. From the stack with no layer, which wasn't the check's zero, they were 0.05 V off. The measured values were interpolated or scaled from other doses, and the other elements and quantities are unchecked at this one. No measured shift was compared for In.", "limits": "There is no silicon channel, gate metal or fixed charge, and the layer was put at the interface by hand. The potentials have no explicit long-range electrostatics. PET-MAD's energies favour large dipoles more than r²SCAN's do, so it probably exaggerates differences between layers. The slab's free faces can set its gap. The melt's height is fixed by an assumed volume for each oxide, which the added thickness mostly repeats.", "note": "This is one small glass. Its step scatters from glass to glass by 0.6 to 1.2 V, depending on the layer, so only the mean of many is a prediction. A state's shares are as the DFT code divides it among the atoms, and another division would give other shares.", "zero_of_the_shifts": "The blank only adds HfO₂ to HfO₂, which should shift nothing, yet its vacuum step lies 0.21 ± 0.05 V from that of the stack with no layer, for an unknown cause. So the zero of these shifts is unsure by about that much, and those from the blank were mostly more negative than the measured ones. This layer's mean shift is negative from the blank and positive from the stack with no layer, so the calculation doesn't show which way it moves a threshold.", "threshold_shift_of_all_cells_V": {"mean": -0.152, "standard_error": 0.062, "cells": 127, "mean_from_the_stack_with_no_layer": 0.06}, "r2SCAN": {"vacuum_step_hafnia_less_silica_eV": -0.362, "slab_gap_eV": 2.964, "highest_filled_state_shares": {"O": 0.95, "Si": 0.0, "Hf": 0.05, "In": 0.0}, "lowest_empty_state_shares": {"O": 0.58, "Si": 0.05, "Hf": 0.08, "In": 0.29}, "threshold_shift_V": -1.012, "largest_force_left_eV_per_angstrom": 0.116, "dopants": {"In": {"effective_coordination_number": 4.77, "oxygen_bond_angstrom": 2.111, "share_of_its_oxygens_on_Si": 0.47, "share_of_its_oxygens_on_Hf": 0.65}}, "Si_O_Si_bridges": 42, "oxygens_on_one_Si": 12, "O_O_bonds": 0}, "structure_from_the_learned_potentials": {"cell_angstrom": [10.5, 10.5, 28.0], "elements": "O O O O Si O Si O O O O O Si O O Si Si Si O Si Si O O O Si O Si O O Si O O O Si O O O O O Si Si O O Si O O O O O Si Si O O O O O O Si Si O Si O O O Si Si O O Si O O Si O Hf Hf O O O O O O O O O O O O Hf O O Hf Hf O O O Hf Hf O O Hf O Hf Hf O Hf Hf Hf Hf O O Hf O Hf O O O O O O O O O O Hf O O O O Hf Hf Hf Hf O O O O Hf O Hf O O Hf O O In In O O O O In In O O", "tags": "0100111100100001010001101111000100100000111011001000101111110001101011012121122222111221122212221112111211211122221211112111212221121222222121111111111111", "positions_angstrom": [[7.958, 3.794, 7.778], [6.193, 8.647, 10.214], [5.118, 6.359, 5.478], [9.864, 5.05, 6.227], [2.896, 9.715, 9.678], [0.719, 2.858, 9.804], [3.344, 4.376, 11.009], [2.628, 10.102, 13.453], [9.252, 0.925, 7.93], [0.346, 1.408, 5.797], [4.472, 3.409, 11.662], [6.62, 9.999, 7.792], [1.799, 3.466, 8.741], [5.679, 4.941, 7.567], [5.818, 0.955, 5.619], [10.402, 7.367, 12.352], [1.825, 1.175, 6.474], [3.516, 9.048, 12.574], [1.164, 7.209, 6.685], [4.845, 2.131, 6.17], [5.746, 4.946, 5.934], [6.34, 3.526, 9.846], [7.053, 4.031, 12.291], [1.703, 10.051, 6.48], [1.013, 1.44, 10.49], [1.436, 6.994, 12.672], [6.285, 8.79, 11.825], [9.392, 6.303, 12.951], [5.318, 7.782, 7.808], [0.31, 5.913, 7.259], [3.46, 8.271, 6.133], [3.182, 3.956, 9.445], [8.858, 8.914, 8.959], [5.643, 9.071, 8.741], [2.834, 8.887, 11.108], [2.117, 8.838, 8.558], [7.311, 4.863, 5.47], [4.976, 3.59, 5.418], [1.847, 2.175, 7.762], [2.095, 8.552, 6.96], [9.202, 7.405, 9.547], [0.169, 3.636, 14.683], [7.98, 0.677, 10.2], [9.296, 1.217, 6.3], [6.363, 7.43, 12.721], [1.9, 4.2, 11.686], [4.357, 10.012, 9.059], [9.771, 6.56, 8.285], [7.964, 6.617, 10.159], [6.4, 3.652, 8.251], [5.002, 7.804, 6.208], [8.697, 2.614, 5.724], [10.297, 7.656, 10.76], [8.28, 0.032, 5.751], [10.428, 0.25, 10.227], [7.539, 9.713, 12.294], [1.138, 1.752, 12.095], [9.1, 0.005, 9.25], [3.25, 0.588, 14.755], [3.677, 5.917, 11.502], [6.719, 10.214, 6.155], [3.318, 1.574, 5.896], [5.481, 2.404, 7.68], [8.963, 1.286, 12.758], [7.748, 0.776, 11.805], [8.514, 4.124, 6.282], [2.382, 0.711, 10.022], [6.064, 8.851, 5.53], [6.068, 3.154, 11.407], [3.73, 7.635, 13.465], [1.253, 4.799, 7.992], [2.869, 6.302, 12.893], [6.143, 2.417, 20.758], [3.786, 9.331, 18.217], [7.608, 2.415, 22.151], [10.092, 8.776, 13.226], [4.345, 0.731, 18.788], [0.89, 5.918, 20.762], [0.89, 9.422, 20.758], [0.893, 2.421, 20.768], [8.866, 9.431, 20.561], [3.654, 7.671, 22.517], [5.1, 6.052, 16.625], [10.176, 8.964, 16.402], [7.133, 2.72, 15.396], [6.46, 4.163, 22.58], [3.617, 9.432, 20.562], [6.054, 0.788, 16.326], [2.823, 5.136, 14.003], [3.652, 4.169, 22.528], [5.03, 7.666, 21.052], [7.613, 5.914, 22.15], [7.621, 4.647, 17.634], [1.215, 7.67, 22.57], [8.868, 2.418, 20.569], [5.024, 0.668, 21.05], [5.778, 7.052, 14.941], [2.748, 7.377, 17.471], [2.637, 2.038, 14.418], [10.274, 0.671, 21.053], [4.822, 0.607, 14.698], [0.812, 7.787, 17.511], [3.662, 2.622, 18.36], [6.466, 7.666, 22.576], [0.748, 0.522, 17.036], [1.726, 3.473, 13.517], [7.613, 9.419, 22.147], [8.769, 2.203, 18.494], [4.916, 4.202, 18.909], [7.151, 1.365, 17.948], [2.362, 5.918, 22.147], [6.14, 9.417, 20.762], [2.361, 2.419, 22.156], [8.9, 4.17, 22.524], [10.391, 0.522, 15.0], [1.209, 0.668, 22.579], [10.089, 0.765, 18.813], [4.804, 7.721, 18.977], [9.827, 2.336, 16.784], [10.027, 4.062, 18.91], [8.9, 0.667, 22.525], [10.021, 7.507, 18.947], [2.585, 4.518, 17.826], [3.95, 5.961, 18.329], [6.457, 0.668, 22.576], [1.875, 2.099, 17.534], [3.651, 0.671, 22.524], [1.212, 4.172, 22.582], [10.278, 7.67, 21.048], [6.189, 4.171, 16.324], [8.852, 9.153, 14.961], [10.276, 4.167, 21.056], [1.65, 9.563, 18.174], [8.867, 5.92, 20.564], [8.905, 7.672, 22.518], [3.62, 5.915, 20.564], [2.362, 9.422, 22.146], [3.618, 2.423, 20.57], [5.025, 4.164, 21.055], [5.21, 9.524, 16.842], [6.141, 5.914, 20.765], [9.079, 5.71, 18.448], [10.47, 5.909, 16.973], [4.878, 2.629, 16.733], [0.824, 3.922, 16.856], [7.64, 5.882, 12.026], [6.399, 5.313, 14.624], [6.381, 1.628, 11.866], [7.489, 7.814, 15.4], [4.986, 9.602, 12.344], [0.441, 0.142, 13.072], [8.984, 2.166, 14.789], [2.545, 10.448, 16.047], [7.724, 0.156, 15.339]]}, "structure_after_r2SCAN": {"cell_angstrom": [10.5, 10.5, 28.0], "elements": "O O O O Si O Si O O O O O Si O O Si Si Si O Si Si O O O Si O Si O O Si O O O Si O O O O O Si Si O O Si O O O O O Si Si O O O O O O Si Si O Si O O O Si Si O O Si O O Si O Hf Hf O O O O O O O O O O O O Hf O O Hf Hf O O O Hf Hf O O Hf O Hf Hf O Hf Hf Hf Hf O O Hf O Hf O O O O O O O O O O Hf O O O O Hf Hf Hf Hf O O O O Hf O Hf O O Hf O O In In O O O O In In O O", "tags": "0100111100100001010001101111000100100000111011001000101111110001101011012121122222111221122212221112111211211122221211112111212221121222222121111111111111", "positions_angstrom": [[7.958, 3.794, 7.778], [6.185, 8.647, 10.2], [5.118, 6.359, 5.478], [9.864, 5.05, 6.227], [2.891, 9.711, 9.675], [0.687, 2.849, 9.76], [3.31, 4.396, 11.009], [2.435, 10.041, 13.377], [9.252, 0.925, 7.93], [0.346, 1.408, 5.797], [4.471, 3.492, 11.681], [6.62, 9.999, 7.792], [1.799, 3.466, 8.741], [5.679, 4.941, 7.567], [5.818, 0.955, 5.619], [10.335, 7.361, 12.308], [1.825, 1.175, 6.474], [3.41, 9.024, 12.551], [1.164, 7.209, 6.685], [4.845, 2.131, 6.17], [5.746, 4.946, 5.934], [6.316, 3.554, 9.84], [7.124, 3.944, 12.261], [1.703, 10.051, 6.48], [0.975, 1.435, 10.457], [1.364, 7.031, 12.697], [6.186, 8.778, 11.807], [9.325, 6.311, 12.933], [5.318, 7.782, 7.808], [0.31, 5.913, 7.259], [3.46, 8.271, 6.133], [3.182, 3.949, 9.445], [8.858, 8.914, 8.959], [5.643, 9.071, 8.741], [2.788, 8.845, 11.065], [2.117, 8.838, 8.558], [7.311, 4.863, 5.47], [4.976, 3.59, 5.418], [1.847, 2.175, 7.762], [2.095, 8.552, 6.96], [9.179, 7.389, 9.545], [-0.095, 3.637, 14.44], [7.882, 0.616, 10.131], [9.296, 1.217, 6.3], [6.27, 7.425, 12.668], [1.848, 4.185, 11.629], [4.357, 10.012, 9.059], [9.771, 6.56, 8.285], [7.949, 6.613, 10.188], [6.4, 3.652, 8.251], [5.002, 7.804, 6.208], [8.697, 2.614, 5.724], [10.319, 7.598, 10.707], [8.28, 0.032, 5.751], [10.373, 0.257, 10.221], [7.425, 9.726, 12.307], [1.06, 1.75, 12.049], [9.067, -0.006, 9.234], [2.992, 0.539, 14.681], [3.586, 5.943, 11.505], [6.719, 10.214, 6.155], [3.318, 1.574, 5.896], [5.481, 2.404, 7.68], [8.847, 1.325, 12.601], [7.623, 0.764, 11.718], [8.514, 4.124, 6.282], [2.346, 0.699, 10.006], [6.064, 8.851, 5.53], [6.04, 3.161, 11.396], [3.644, 7.627, 13.478], [1.253, 4.799, 7.992], [2.772, 6.286, 12.902], [5.678, 2.366, 20.457], [3.352, 9.264, 17.832], [7.143, 2.364, 21.85], [9.948, 8.793, 13.064], [4.002, 0.623, 18.403], [0.425, 5.867, 20.46], [0.426, 9.371, 20.457], [0.428, 2.37, 20.467], [8.401, 9.38, 20.26], [3.189, 7.62, 22.216], [4.86, 6.003, 16.527], [9.86, 8.904, 16.093], [6.798, 2.656, 15.135], [5.995, 4.112, 22.279], [3.152, 9.381, 20.261], [5.723, 0.636, 16.158], [2.675, 5.099, 13.979], [3.188, 4.118, 22.227], [4.565, 7.615, 20.751], [7.148, 5.864, 21.849], [7.265, 4.392, 17.416], [0.75, 7.619, 22.269], [8.404, 2.368, 20.268], [4.559, 0.617, 20.749], [5.482, 7.118, 14.958], [2.342, 7.272, 17.105], [2.282, 1.957, 14.425], [9.809, 0.62, 20.752], [4.549, 0.626, 14.497], [0.403, 7.692, 17.214], [3.282, 2.546, 18.068], [6.001, 7.615, 22.275], [0.34, 0.448, 16.881], [1.552, 3.454, 13.444], [7.148, 9.368, 21.846], [8.31, 2.239, 18.21], [4.484, 4.138, 18.632], [6.731, 1.296, 17.754], [1.898, 5.867, 21.846], [5.675, 9.366, 20.461], [1.896, 2.368, 21.854], [8.435, 4.119, 22.223], [10.095, 0.539, 14.865], [0.744, 0.617, 22.278], [9.63, 0.745, 18.52], [4.334, 7.684, 18.682], [9.427, 2.364, 16.544], [9.633, 4.06, 18.636], [8.435, 0.616, 22.224], [9.594, 7.443, 18.645], [2.22, 4.429, 17.489], [3.533, 5.907, 18.072], [5.992, 0.617, 22.275], [1.473, 2.013, 17.33], [3.186, 0.62, 22.223], [0.747, 4.121, 22.281], [9.813, 7.62, 20.747], [5.816, 4.074, 16.049], [8.518, 9.111, 14.688], [9.812, 4.116, 20.755], [1.225, 9.442, 17.949], [8.402, 5.87, 20.263], [8.44, 7.621, 22.216], [3.155, 5.865, 20.263], [1.896, 9.372, 21.844], [3.152, 2.372, 20.269], [4.56, 4.113, 20.754], [4.899, 9.256, 16.444], [5.676, 5.863, 20.464], [8.631, 5.669, 18.157], [10.03, 5.842, 16.688], [4.518, 2.54, 16.462], [0.422, 3.88, 16.643], [7.543, 5.866, 12.073], [6.006, 5.349, 14.437], [6.252, 1.598, 11.774], [7.289, 7.735, 15.293], [4.879, 9.584, 12.309], [0.277, 0.158, 13.003], [8.691, 2.216, 14.565], [2.361, 10.338, 15.985], [7.404, 0.087, 15.176]]}, "run_times": ["melt and quench of 2 cells with the learned potential PET-MAD, 64 runs (154 atoms): 1,990 to 5,156 s each on 4 vCPUs (AMD EPYC, Intel Xeon).", "r²SCAN relaxation, 127 runs (154 atoms): 94 to 569 s each on 16 vCPUs (AMD EPYC, Intel Xeon).", "HSE06 single point, 4 runs (154 atoms): 332 to 412 s each on 16 vCPUs (AMD EPYC)."]}